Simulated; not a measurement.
{"formula": "ZrRhGe", "space_group": "Pnma", "property": "surface energy and work function", "of": {"face": "(1 0 1)", "termination": "Ge, with Zr at 0.09 Å beneath it as cut"}, "method": {"name": "r²SCAN on a slab", "program": "dft", "known_error": "In our r²SCAN tests, work functions were 0.2 eV too low on average and up to 0.7 (37 faces of 16 crystals), and five elements' mean surface energies within 21% of measurement; compounds' are untested."}, "notes": ["The surface stress is rough: in our test on one face of a metal, it went from 0.8 to 1.9 N/m with the mesh and the thickness.", "The cut breaks 14.9 Zr–Ge (2.82 to 2.83 Å), 14.9 Zr–Rh (3.13 to 3.17 Å), 14.9 Zr–Zr (3.43 to 3.54 Å) and 5.0 Rh–Ge (2.54 Å) bonds per nm², for the two new faces together.", "The slab is bare and stoichiometric. A learned potential (PET-OMat) chose its cut and starting positions, from which r²SCAN relaxed it. A reconstruction may have been missed, and no other thickness was tried."], "caution": "The crystal's structure or ground state is in some doubt; see the notes after the results.", "values": {"surface_energy_J_per_m2": 1.84, "work_function_eV": 3.74, "tensile_surface_stress_averaged_over_directions_N_per_m": 1.1, "outer_atoms_move_out_from_slab_middle_A": {"Ge": 0.07}}, "structure": {"cell": {"a": 6.628, "b": 3.998, "c": 7.569}, "sites": [["Zr", "4c", 0.0212, 0.25, 0.1922], ["Rh", "4c", 0.1449, 0.25, 0.5669], ["Ge", "4c", 0.2664, 0.25, 0.8858]], "relaxed_in": "r²SCAN", "starting_structure": "a calculated one from the Materials Project", "slab": {"atoms": 36, "thickness_A": 15.0, "surface_cell": {"a": 4.0, "b": 10.06, "gamma": 90.0}}}, "ground_state": {"method": "r²SCAN", "program": "dft", "energy_above_hull_meV_per_atom": 0, "magnetic_order": "none"}, "notes_on_the_results": {"notes": ["The remaining notes are on the crystal's structure and ground state.", "Learned potentials relaxed some other structures of this formula and put them higher, and DFT didn't calculate them, so one may still be lower."]}, "run_times": {"this_property": ["The learned potential PET-OMat, first guess at the structure, which DFT may not use (12 atoms): 7 s on 4 vCPUs (Intel Xeon).", "The learned potential PET-OMat, screening and relaxations of candidate slabs, 3 runs (at most 112 atoms): from 45 s (1 face) to 2.3 min (13 faces) on 16 vCPUs, summing to 4.0 min.", "r²SCAN relaxation in a fixed cell, 2 runs (cell with vacuum): 42 s (36 atoms, 40 k-points, 6 steps) and 57 s (24 atoms, 60 k-points, 8 steps) on 16 vCPUs (Intel Xeon).", "r²SCAN relaxation in a fixed cell (24 atoms, 50 k-points, cell with vacuum, 7 steps): 3.5 min on 4 vCPUs (Intel Xeon Platinum 8488C).", "r²SCAN single point, 4 runs: from 53 s (12 atoms, 1,120 k-points) to 3.6 min (36 atoms, 84 k-points, cell with vacuum) on 4 vCPUs, summing to 8.3 min.", "r²SCAN single point, 2 runs: 18 s (24 atoms, 126 k-points, cell with vacuum) and 20 s (12 atoms, 1,134 k-points) on 16 vCPUs.", "Together these used 2.5 vCPU-hours.", "These runs were for 3 cuts of its faces together."]}}